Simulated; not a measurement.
{"formula": "KTi2Cl6", "space_group": "C2/m", "property": "effective masses", "method": {"name": "r²SCAN+U+rVV10 without spin–orbit coupling or phonons, as the bare bands' conductivity masses, averaged over each edge's carriers at 300 K", "program": "The DFT code and BoltzTraP2 26.3.1"}, "notes": ["A carrier's mass is the harmonic mean over directions.", "The distance to the next band is the least at one k-point, among the states within 0.1 eV of the edge.", "A density-of-states mass is that of one band with both spins which would hold as many carriers.", "The moments are held in their order, which a real crystal may have lost at 300 K. Another order, even of nearly the same energy, can halve or double a heavy mass.", "Values are capped at 50 mₑ. A heavier mass is only rough, and the interpolation's noise can make it far too light.", "These masses can depend strongly on the U, and with the same U two codes differed by a quarter in one of our tests. Real carriers in such a crystal may hop as small polarons, which are left out.", "Coordinates of k are in the reciprocal axes of the conventional cell.", "The remaining notes are on the crystal's structure and ground state.", "In our tests on five chlorides and bromides, the gap in r²SCAN with a U was up to 1.5 eV too narrow.", "r²SCAN+U+rVV10 can choose the wrong magnetic order, or give one to a crystal that really has none.", "A U can give moments to a compound with one d electron that really has none, as it does the metal SrVO₃, and VO₂, whose ions really pair.", "With a U, an order of the d orbitals can distort a crystal far more than it really does."], "caution": "Some of these results are doubtful; see the notes after them.", "structure": {"cell": {"a": 6.406, "b": 10.778, "c": 7.021, "beta": 90.55}, "sites": [["K", "2a", 0, 0, 0], ["Ti", "4h", 0, 0.341, 0.5], ["Cl", "4i", 0.369, 0, 0.7194], ["Cl", "8j", 0.1727, 0.176, 0.305]], "relaxed_in": "r²SCAN+U+rVV10 (U = 1.4 eV on Ti)", "starting_structure": "a calculated one from the Alexandria database"}, "values": {"electron_mass_mₑ": 5.4, "electron_masses_by_direction_mₑ": {"along b": 3.4, "along a": 3.8, "along c": "over 50"}, "electron_density_of_states_mass_mₑ": 3.8, "effective_density_of_conduction_states_at_300_K_per_cm3": 1.9e+20, "conduction_bottom_at": "zone-boundary point k = (0, 0, 0.5)", "distance_to_the_next_conduction_band_of_its_spin_eV": 0.76, "distance_to_the_conduction_bottom_of_the_other_spin_eV": 1.55, "hole_mass_mₑ": 6.4, "hole_masses_by_direction_mₑ": {"along b": 3.2, "at 3° from a": 7.0, "at 3° from the normal to the ab plane": "over 50"}, "hole_density_of_states_mass_mₑ": 10, "effective_density_of_valence_states_at_300_K_per_cm3": 7.9e+20, "valence_top_at": "zone-boundary point k = (0.5, 0.5, 0)", "distance_to_the_next_valence_band_of_its_spin_eV": 0.42, "distance_to_the_valence_top_of_the_other_spin_eV": 2.82}, "ground_state": {"method": "r²SCAN+U+rVV10", "program": "dft", "energy_above_hull_meV_per_atom": 7, "magnetic_order": "ferromagnetic", "kind_of_order_is_decided_in_this_method": false}, "notes_on_the_results": {"notes": ["Electrons, whose edge lies at the zone-boundary point k = (0, 0, 0.5): 3.42 mₑ along b, 3.83 along a and 190 along c, with a harmonic mean of 5.37. Their density-of-states mass, that of one band with both spins which would hold as many carriers as all their valleys do, is 3.80 mₑ. At the edge's own wavevector, the next band of its spin lies 1.05 eV higher. Among the states within 0.1 eV of the edge, that vertical distance falls to about 0.76 eV. The other spin's edge lies about 1.55 eV higher.", "The valence band comes within 0.02 eV of its top at the zone-boundary point k = (0, 0, 0.5) too.", "Holes, whose edge lies at the zone-boundary point k = (0.5, 0.5, 0): 3.22 mₑ along b, 7.02 at 3° from a and 71 at 3° from the normal to the ab plane, with a harmonic mean of 6.42. Their band comes within 0.02 eV of that edge at the zone-boundary point k = (0, 0, 0.5), where the gap counts as direct. Their density-of-states mass, that of one band with both spins which would hold as many carriers as all their valleys do, is 9.97 mₑ. At the edge's own wavevector, the next band of its spin lies 0.68 eV lower. Among the states within 0.1 eV of the edge, that vertical distance falls to about 0.42 eV. The other spin's edge lies about 2.82 eV lower.", "The gap of these bands, 0.57 eV, is well under HSE06's, 0.98, but HSE06 can overstate the gaps of such compounds, so either may be the nearer.", "The real crystal may be a metal, without these band edges.", "The remaining notes are on the crystal's structure and ground state.", "The crystal's relaxation began in space group P-31m with 9 atoms in the primitive cell, and didn't keep that symmetry.", "The magnetic order is undecided, since the lowest states are too close to rank with confidence."], "on_the_method": {"known_error": "We have no test on magnets or on bands as narrow as its electrons' and holes', whose masses depend strongly on the functional and the U, and whose real carriers often hop as small polarons."}}, "run_times": {"this_property": ["r²SCAN+U+rVV10 single point with band energies, 5 runs (9 atoms, 192 k-points, spin-polarised): from 9 s (bands at 152 k-points) to 38 s (bands at 320 k-points) on 16 vCPUs, summing to 1.7 min.", "BoltzTraP2, band interpolation and Boltzmann transport (9 atoms, 3 bands, 477 irreducible k-points): 4 s on 4 vCPUs (Intel Xeon).", "Together these used 27 vCPU-minutes."]}}